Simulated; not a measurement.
{"formula": "Sc2MgS", "space_group": "R-3m", "property": "electric field gradients and quadrupole couplings", "method": {"name": "r²SCAN", "program": "dft", "known_error": "In our tests on 74 crystals, 83 quadrupole couplings of various elements lay typically 10% from the measured ones, and within 25% four times in five, though small ones can be far off."}, "notes": ["The gradients are for atoms at rest. Vzz is the tensor's principal value of largest size. A coupling is the size of eQVzz/h, for the isotope's tabulated quadrupole moment Q (Stone, IAEA, INDC(NDS)-0833, 2021)."], "caution": "Some of these results are doubtful; see the notes after them.", "structure": {"cell": {"a": 3.52, "c": 24.052}, "sites": [["Sc", "6c", 0, 0, 0.2293], ["Mg", "3a", 0, 0, 0], ["S", "3b", 0, 0, 0.5]], "relaxed_in": "r²SCAN", "starting_structure": "a calculated one from the Alexandria database"}, "values": {"sites": {"Sc": {"Vzz_1e21_V_per_m2": 1.1, "asymmetry": 0.0, "Vzz_axis": "along c", "isotope": "45Sc", "quadrupole_coupling_size_MHz": 5.85, "highest_NQR_line_MHz": 1.25}, "Mg": {"Vzz_1e21_V_per_m2": -1.81, "asymmetry": 0.0, "isotope": "25Mg", "quadrupole_coupling_size_MHz": 8.7, "highest_NQR_line_MHz": 2.61}, "S": {"Vzz_1e21_V_per_m2": 0.8, "asymmetry": 0.0, "isotope": "33S", "quadrupole_coupling_size_MHz": 1.35, "highest_NQR_line_MHz": 0.674}}}, "ground_state": {"method": "r²SCAN", "program": "dft", "energy_above_hull_meV_per_atom": 37, "magnetic_order": "none"}, "notes_on_the_results": {"notes": ["At Mg and S, a coarser mesh of k-points may change the gradient by up to a quarter, or by 0.04 × 10²¹ V/m² where it is small."]}, "run_times": {"this_property": ["r²SCAN single point with electric field gradients, 2 runs (4 atoms): 7 s (6,125 k-points) and 16 s (16,000 k-points) on 16 vCPUs (AMD EPYC)."]}}